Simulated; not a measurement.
{"formula": "Zr4Ru7P6", "space_group": "Im-3m", "property": "electric field gradients and quadrupole couplings", "method": {"name": "r²SCAN", "program": "dft", "known_error": "In our tests on 74 crystals, 83 quadrupole couplings of various elements lay typically 10% from the measured ones, and within 25% four times in five, though small ones can be far off."}, "notes": ["The gradients are for atoms at rest. Vzz is the tensor's principal value of largest size. A coupling is the size of eQVzz/h, for the isotope's tabulated quadrupole moment Q (Stone, IAEA, INDC(NDS)-0833, 2021). A site's number counts its element's sites in the structure's order."], "caution": "Some of these results are doubtful; see the notes after them.", "values": {"sites": {"Zr": {"Vzz_1e21_V_per_m2": 18.2, "asymmetry": 0.0, "isotope": "91Zr", "quadrupole_coupling_size_MHz": 77.6, "highest_NQR_line_MHz": 23.3}, "Ru1": {"Vzz_1e21_V_per_m2": 0.0}, "Ru2": {"Vzz_1e21_V_per_m2": 1.41, "asymmetry": 0.0, "Vzz_axis": "along ⟨100⟩", "isotope": "101Ru", "quadrupole_coupling_size_MHz": 15.7, "highest_NQR_line_MHz": 4.71}, "P": {"Vzz_1e21_V_per_m2": 1.05, "asymmetry": 0.0}}}, "structure": {"cell": {"a": 7.938}, "sites": [["Zr", "8c", 0.25, 0.25, 0.25], ["Ru", "2a", 0, 0, 0], ["Ru", "12d", 0.25, 0, 0.5], ["P", "12e", 0.3201, 0, 0]], "relaxed_in": "r²SCAN", "starting_structure": "a guess, made by putting other elements into a known structure and scaling its cell"}, "ground_state": {"method": "r²SCAN", "program": "dft", "energy_above_hull_meV_per_atom": 40, "magnetic_order": "none"}, "notes_on_the_results": {"notes": ["By Löwdin's projections, Ru2's d orbitals hold 7.45 electrons, and dxy + dx²−y² − (dxz + dyz)/2 − dz² is +0.12, with z along the axis of Vzz. These counts move charge from anions to cations, so they compare only between sites with like neighbours, and to about 0.03 electron. A positive imbalance makes Vzz more positive, but uneven p orbitals, which aren't counted, often outweigh it.", "At Zr and P, a coarser mesh of k-points may change the gradient by up to a quarter, or by 0.04 × 10²¹ V/m² where it is small."]}, "run_times": {"this_property": ["r²SCAN single point with electric field gradients (17 atoms, 10×10×10 k-mesh): 8 s on 16 vCPUs (AMD EPYC).", "r²SCAN single point with electric field gradients (17 atoms, 7×7×7 k-mesh): 20 s on 4 vCPUs (Intel Xeon).", "r²SCAN single point (17 atoms, 7×7×7 k-mesh): 31 s on 4 vCPUs (Intel Xeon).", "Together these used 5.5 vCPU-minutes."]}}